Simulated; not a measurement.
{"formula": "SrRuO3", "space_group": "P6_3mc", "property": "piezoelectric response", "method": {"name": "PBEsol+U (U = 3.5 eV on Ru), from the Berry phases and stresses of strained cells, the Born charges and the vibrations at Γ, at 0 K", "program": "dft", "known_error": "In our tests of r²SCAN on three crystals like wurtzite, d₃₃ was 2 to 20% from the measured one, and a soft crystal's coefficients, or those whose electrons' and atoms' parts largely cancel, can be much further off; none of those tests was on a magnet or was in PBEsol+U."}, "notes": ["The remaining notes are on the crystal's structure and ground state.", "r²SCAN can choose the wrong magnetic order, or give one to a crystal that really has none."], "caution": "Some of these results are doubtful; see the notes after them.", "values": {"largest_longitudinal_e_C_per_m2": null, "largest_longitudinal_d_pC_per_N": null, "largest_shear_d_pC_per_N": null, "size_of_hydrostatic_d_pC_per_N": null, "largest_longitudinal_g_mV_m_per_N": null, "largest_thickness_coupling_k2_percent": null, "largest_shear_thickness_coupling_k2_percent": null, "largest_clamped_film_e31f_C_per_m2": null, "largest_harvesting_figure_GPa": null, "e_C_per_m2": null, "d_pC_per_N": null}, "structure": {"cell": {"a": 5.564, "c": 5.112}, "sites": [["Sr", "2b", "1/3", "2/3", 0], ["Ru", "2a", 0, 0, 0.1319], ["O", "6c", 0.1584, 0.8416, 0.3783]], "relaxed_in": "r²SCAN", "starting_structure": "a calculated one from the Alexandria database"}, "ground_state": {"method": "r²SCAN", "program": "dft", "energy_above_hull_meV_per_atom": 95, "magnetic_order": "antiferromagnetic"}, "notes_on_the_results": {"notes": ["Those differ slightly, which adds to the error of any difference between the runs, and can by itself fail a check.", "No reliable coefficients were found. In r²SCAN the gap is under 0.3 eV, so the crystal was relaxed again in PBEsol+U, with a U of 3.5 eV on Ru. These results are for that crystal, and the structure that is given is the one from which it began. The new cell is 0.1% smaller, with the space group Cm, and its gap on the k-mesh is 0.48 eV. Any axes, sites and symmetries in these results are that group's. A vibration at Γ is imaginary, at 116i cm⁻¹, so in PBEsol+U the crystal would distort, unless zero-point motion or heat holds it. The response to a strain is given only at a minimum. That vibration's kinetic energy is 100% O. Moving the atoms along the vibration at 116i cm⁻¹ would lower the space group to P1.", "The remaining notes are on the crystal's structure and ground state.", "The crystal lies 95 meV per atom above another structure of this formula, one from the Materials Project in space group Pnma.", "The pattern of the opposed spins is in doubt, since the order that was lowest in rougher runs seems to lack a change of structure by which the ground state gained.", "In its magnetic order, a distortion shifts atoms by up to 0.07 Å, which is averaged out in the structure that is given.", "Without a U, the gap in r²SCAN of a compound with moments on an open d shell can be several times too narrow.", "The ground state leaves out spin–orbit coupling, which is strong on Ru, and can change or remove the moments, and with them the order and any gap."]}, "run_times": {"this_property": ["PBEsol+U single point, 2 runs (20 atoms, 48 k-points, spin-polarised): 59 to 88 s each on 4 vCPUs (Intel Xeon).", "PBEsol+U search for the lowest filling of the orbitals, 3 runs (20 atoms, spin-polarised, light settings): from 15 s (15 k-points) to 2.3 min (9 k-points) on 4 vCPUs (Intel Xeon), summing to 4.1 min.", "PBEsol+U single point, 15 runs (20 atoms, spin-polarised): from 14 s (24 k-points, light settings) to 1.8 min (48 k-points) on 4 vCPUs (Intel Xeon), summing to 8.5 min.", "PBEsol+U single point, 2 runs (20 atoms, spin-polarised): 29 s (147 k-points) and 40 s (192 k-points) on 16 vCPUs (Intel Xeon).", "PBEsol+U relaxation, 2 runs (20 atoms, 81 k-points, spin-polarised): 61 s (7 steps) and 1.9 min (13 steps) on 16 vCPUs (Intel Xeon).", "PBEsol+U single point with band energies, 3 runs (20 atoms, 147 k-points, spin-polarised): from 13 s (bands at 29 k-points) to 1.9 min (bands at 145 k-points) on 16 vCPUs, summing to 2.8 min.", "PBEsol+U DFPT Γ-point phonons, permittivity and Born charges with their ground state (20 atoms, 96 k-points, further k-points of its own for the field's response, spin-polarised): 2.8 min on 16 vCPUs (AMD EPYC).", "Together these used 3.6 vCPU-hours."]}}